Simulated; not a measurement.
{"formula": "NdAsO4", "space_group": "I4_1/a", "property": "infrared spectrum", "method": {"name": "r²SCAN, from the harmonic vibrations at Γ and the Born charges", "program": "our DFT code", "known_error": "In our tests of r²SCAN on 200 measured infrared and Raman lines of 41 crystals, half of the frequencies were within 1.6% and nine in ten within 7%, soft ones worst, but no intensity was compared with a measurement; none of those tests used our PAW files with 4f in the core."}, "notes": ["By symmetry, the optical modes are 3Ag + 5Bg + 5Eg, seen in Raman spectra alone; 4Au + 4Eu, seen in infrared spectra alone; and 3Bu, seen in neither.", "Only a few kinds of bond are examined in naming a mode's motion, so it may also stretch others.", "The lines are at their harmonic, transverse frequencies. Stability away from Γ wasn't calculated. Intensities are areas, averaged over directions and for a mole of the formula as it's written. A relative one has the largest as 100, and is null where symmetry forbids the line. Brackets give the direction of the field that is absorbed. Only the main shares of the kinetic energy are given.", "The remaining notes are on the crystal's structure and ground state.", "Nd is calculated as trivalent, with its 4f electrons held in the core, so their moment and levels are left out. Its PAW file is pslibrary's, regenerated with an added f projector that was set by agreement with VASP.", "The gap in r²SCAN is usually too narrow, but the 4f levels that are left out, above all Pr's and Tb's, can really lie inside a wide gap, and make the real one narrower still."], "values": {"infrared_active_lines": 8, "strongest_line_cm-1": 784, "its_intensity_km_per_mol": 1678, "total_intensity_km_per_mol": 4257, "highest_polar_longitudinal_frequency_cm-1": 890, "lines": [{"frequency_cm-1": 120, "symmetry": "Eg", "relative_intensity": null, "raman_active": true, "kinetic_energy": "Nd 85%"}, {"frequency_cm-1": 136, "symmetry": "Bg", "relative_intensity": null, "raman_active": true, "kinetic_energy": "Nd 51%, As 38%"}, {"frequency_cm-1": 152, "symmetry": "Eu (⊥ c)", "relative_intensity": 26, "raman_active": false, "kinetic_energy": "O 66%, Nd 28%"}, {"frequency_cm-1": 181, "symmetry": "Au (∥ c)", "relative_intensity": 9, "raman_active": false, "kinetic_energy": "Nd 48%, As 34%, O 17%"}, {"frequency_cm-1": 183, "symmetry": "Eg", "relative_intensity": null, "raman_active": true, "kinetic_energy": "O 51%, As 38%", "motion": "shifts AsO₄ groups"}, {"frequency_cm-1": 212, "symmetry": "Bg", "relative_intensity": null, "raman_active": true, "kinetic_energy": "Nd 47%, As 31%, O 22%"}, {"frequency_cm-1": 231, "symmetry": "Ag", "relative_intensity": null, "raman_active": true, "kinetic_energy": "O 100%", "motion": "turns AsO₄ groups"}, {"frequency_cm-1": 243, "symmetry": "Eu (⊥ c)", "relative_intensity": 10, "raman_active": false, "kinetic_energy": "O 57%, As 22%, Nd 21%", "motion": "stretches Nd–O"}, {"frequency_cm-1": 287, "symmetry": "Bu", "relative_intensity": null, "raman_active": false, "kinetic_energy": "O 100%", "motion": "turns AsO₄ groups"}, {"frequency_cm-1": 298, "symmetry": "Eg", "relative_intensity": null, "raman_active": true, "kinetic_energy": "O 73%, As 24%", "motion": "turns AsO₄ groups"}, {"frequency_cm-1": 311, "symmetry": "Au (∥ c)", "relative_intensity": 16, "raman_active": false, "kinetic_energy": "O 82%, As 18%", "motion": "bends AsO₄ groups"}, {"frequency_cm-1": 355, "symmetry": "Ag", "relative_intensity": null, "raman_active": true, "kinetic_energy": "O 100%", "motion": "bends AsO₄ groups"}, {"frequency_cm-1": 379, "symmetry": "Bg", "relative_intensity": null, "raman_active": true, "kinetic_energy": "O 98%", "motion": "bends AsO₄ groups"}, {"frequency_cm-1": 391, "symmetry": "Eu (⊥ c)", "relative_intensity": 41, "raman_active": false, "kinetic_energy": "O 75%, As 25%", "motion": "bends AsO₄ groups"}, {"frequency_cm-1": 438, "symmetry": "Eg", "relative_intensity": null, "raman_active": true, "kinetic_energy": "O 87%", "motion": "bends AsO₄ groups"}, {"frequency_cm-1": 469, "symmetry": "Au (∥ c)", "relative_intensity": 17, "raman_active": false, "kinetic_energy": "O 93%", "motion": "bends AsO₄ groups"}, {"frequency_cm-1": 469, "symmetry": "Bg", "relative_intensity": null, "raman_active": true, "kinetic_energy": "O 89%", "motion": "bends AsO₄ groups"}, {"frequency_cm-1": 478, "symmetry": "Bu", "relative_intensity": null, "raman_active": false, "kinetic_energy": "O 100%", "motion": "bends AsO₄ groups"}, {"frequency_cm-1": 770, "symmetry": "Au (∥ c)", "relative_intensity": 35, "raman_active": false, "kinetic_energy": "O 85%", "motion": "stretches As–O antisymmetrically"}, {"frequency_cm-1": 784, "symmetry": "Eu (⊥ c)", "relative_intensity": 100, "raman_active": false, "kinetic_energy": "O 80%, As 20%", "motion": "stretches As–O antisymmetrically"}, {"frequency_cm-1": 788, "symmetry": "Bg", "relative_intensity": null, "raman_active": true, "kinetic_energy": "O 80%, As 20%", "motion": "stretches As–O antisymmetrically"}, {"frequency_cm-1": 791, "symmetry": "Eg", "relative_intensity": null, "raman_active": true, "kinetic_energy": "O 82%, As 18%", "motion": "stretches As–O antisymmetrically"}, {"frequency_cm-1": 825, "symmetry": "Bu", "relative_intensity": null, "raman_active": false, "kinetic_energy": "O 100%", "motion": "stretches As–O symmetrically"}, {"frequency_cm-1": 833, "symmetry": "Ag", "relative_intensity": null, "raman_active": true, "kinetic_energy": "O 100%", "motion": "stretches As–O symmetrically"}]}, "structure": {"origin_choice": 2, "cell": {"a": 5.121, "c": 11.634}, "sites": [["Nd", "4a", 0, 0.25, 0.125], ["As", "4b", 0, 0.25, 0.625], ["O", "16f", 0.1351, 0.004, 0.7024]], "relaxed_in": "r²SCAN", "starting_structure": "a calculated one from the Materials Project"}, "ground_state": {"method": "r²SCAN", "program": "our DFT code", "energy_above_hull_meV_per_atom": 0, "magnetic_order_without_4f_moments": "none"}, "notes_on_the_results": {"notes": ["The Born charges, as means over directions and each element's atoms, are 4.18 for Nd, 3.93 for As and −2.03 for O. A line's dipole needn't follow from the mean Born charges, since their principal values run from −2.86 to −1.32 for O."]}, "run_times": {"this_property": ["Our DFT code, r²SCAN DFPT Γ-point phonons, permittivity and Born charges with their ground state (12 atoms, 75 k-points, 144-point k-mesh for the field's response in a reduced basis, 384-point k-mesh for the sum of the electric susceptibility): 8.8 min on 4 vCPUs (Intel Xeon 6975P-C)."]}}